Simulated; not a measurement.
{"material": "amorphous Si₉₀N₁₀ at 2.528 g/cm³", "nominal_atomic_percent": {"N": 10.0, "Si": 90.0}, "how_its_cells_were_made": "Learned potentials (NEPs) cooled 6 melts of about 100 atoms (starting temperature 2600 to 2900 K) at 4.8 to 72 K/ps, at the stated density. Of several coolings of each, the amorphous one of lowest energy was annealed by the learned potential PET-MAD. The amorphous ones were 4 from NEP89 and 2 from the NEP fitted to PBEsol. VASP, in r²SCAN+rVV10 without spin, then relaxed each glass's atoms at 0 K. Springs hindered gas molecules from forming while it was hot, and where there is Si they also hinder any O from bonding to C or H. The density is an input. So fast a quench leaves far more dangling bonds than a real film has, and the composition may really crystallise or unmix.", "cell": "Number 5 of 6. One cell's values scatter about the glass's.", "atoms_in_the_cell": {"N": 10, "Si": 90}, "structure": {"method": "A learned potential's quench, last relaxed in r²SCAN+rVV10 by our DFT code.", "cubic_cell_side_angstrom": 12.056, "positions_angstrom": {"N": [[5.14, 4.88, 11.45], [6.53, 4.78, 1.87], [10.75, 8.33, 6.02], [4.37, 9.12, 5.55], [10.69, 7.7, 8.81], [0.77, 7.09, 7.84], [4.17, 3.19, 1.41], [8.48, 11.83, 3.31], [2.33, 10.5, 7.23], [5.55, 8.77, 3.1]], "Si": [[5.99, 1.96, 11.09], [1.87, 4.53, 10.55], [8.7, 9.98, 7.97], [7.04, 11.98, 2.27], [0.6, 10.47, 7.61], [5.2, 8.25, 1.49], [7.81, 3.8, 1.19], [2.74, 9.17, 6.14], [9.79, 3.29, 5.31], [9.9, 5.13, 6.68], [2.01, 9.51, 3.9], [0.5, 8.21, 2.65], [1.65, 7.43, 0.77], [9.9, 1.15, 0.57], [7.52, 7.67, 10.47], [3.11, 0.02, 7.44], [5.76, 8.84, 9.68], [4.0, 1.9, 0.23], [1.05, 11.68, 0.97], [5.35, 4.76, 5.01], [0.17, 1.72, 0.61], [11.85, 6.46, 9.16], [8.96, 4.43, 11.33], [0.4, 6.13, 11.38], [7.53, 1.62, 0.73], [10.51, 1.07, 9.62], [3.48, 5.23, 3.71], [8.89, 10.16, 3.64], [9.16, 3.41, 3.09], [6.33, 0.47, 9.47], [9.7, 0.96, 2.9], [1.98, 2.32, 11.22], [7.35, 10.45, 0.52], [7.08, 8.69, 3.95], [9.52, 3.13, 9.54], [9.52, 8.57, 9.7], [7.13, 4.81, 3.53], [5.83, 4.01, 10.07], [11.65, 8.33, 7.51], [10.62, 9.43, 11.65], [11.08, 4.67, 2.33], [11.59, 0.52, 4.22], [5.01, 4.66, 1.08], [11.25, 11.51, 6.16], [9.8, 9.79, 5.85], [3.64, 6.5, 1.66], [9.9, 0.68, 7.47], [5.28, 11.99, 3.83], [2.0, 1.32, 9.11], [3.22, 0.98, 3.55], [0.67, 3.11, 2.42], [0.63, 10.32, 11.23], [7.58, 5.53, 9.82], [4.92, 2.86, 6.32], [10.45, 5.72, 0.38], [3.34, 11.99, 1.25], [5.77, 10.76, 10.94], [4.38, 9.75, 3.93], [2.44, 8.91, 11.21], [9.21, 7.24, 1.68], [4.08, 3.7, 8.45], [5.44, 11.84, 7.48], [0.35, 11.8, 9.5], [11.17, 4.36, 8.47], [6.44, 9.77, 7.73], [4.12, 10.03, 0.3], [7.35, 8.11, 0.63], [11.96, 2.69, 4.69], [8.4, 6.76, 3.8], [9.3, 11.27, 11.55], [1.51, 3.5, 6.1], [8.54, 11.82, 9.39], [1.73, 5.61, 5.1], [3.98, 6.04, 8.01], [6.26, 1.01, 5.71], [1.36, 3.48, 8.42], [10.29, 6.84, 5.23], [5.95, 8.49, 5.98], [10.47, 9.16, 1.99], [3.73, 5.81, 11.2], [2.97, 1.73, 5.78], [11.98, 6.25, 3.79], [2.2, 7.0, 6.89], [8.3, 1.84, 6.39], [3.02, 3.17, 2.71], [1.35, 11.6, 3.25], [5.89, 6.29, 6.67], [3.82, 7.63, 9.8], [7.8, 5.26, 7.57], [7.49, 3.01, 8.23]]}}, "density": {"method": "It's an input.", "g_per_cm3": 2.53}, "pressure": {"method": "The static pressure at that density, in r²SCAN+rVV10 by our DFT code.", "known_error": "It was within 1.5 GPa of VASP's in 19 films. It depends on the quench, and isn't a prediction of a deposited film's stress.", "gpa": 5.1}, "thermal_conductivity": {"method": "Calculated by the harmonic theory of Allen and Feldman, in r²SCAN+rVV10 without spin, by our plane-wave PAW DFT code. That relaxed the cell's atoms again at its volume, to 0.003 eV/Å, and found its force constants by perturbation theory, at 500 eV and the k-point (¼, ¼, ¼). They were interpolated to 4×4×4 wavevectors. The long-ranged forces of the Born charges are left out in this cell, where the filled and empty levels at that k-point, which may be a defect's, lie within 0.5 eV, and the levels there are smeared by 0.05 eV. A mode's diffusivity sums its couplings to the others by the heat flux, and we gave that sum's delta function a Gaussian's standard deviation of 1.2 meV, which is four spacings of the lower half of the modes. The modes have Bose–Einstein statistics, and the structure is frozen at every temperature. Anharmonicity, the long free paths of sound waves, any electrons' heat and a film's interfaces are left out.", "known_error": "It failed its check, and can read far too low. For 17 films of silicon nitride, silicon and carbon at room temperature, it gave a median 0.7 of the measured value, and 0.4 to 1.0 for eight in ten. It told them apart no better than one constant does. Hydrogenated silicon came out at a third of the measured value, and a bulk diamond-like carbon at under a tenth. Three carbon films read 0.8 to 1.5 at room temperature, and 0.4 to 0.9 at 100 K.", "cautions": ["Some of these results are doubtful; see the notes after them."], "at_300_k_w_per_m_k": 0.806, "along_x_y_and_z_at_300_k_w_per_m_k": [0.876, 0.739, 0.802], "by_temperature_w_per_m_k": {"100 K": 0.458, "150 K": 0.617, "200 K": 0.712, "250 K": 0.769, "300 K": 0.806, "400 K": 0.847, "500 K": 0.867, "600 K": 0.879}, "notes_on_the_results": {"cautions": ["In this cell, halving or doubling the Gaussian changes the value at 100 K by 11%."]}}, "run_times": ["r²SCAN+rVV10 relaxation, perturbation theory and Allen–Feldman sums in our DFT code (100 atoms): 605 s on 16 vCPUs (AMD EPYC)."]}